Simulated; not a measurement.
{"formula": "Be2GeSiAs4", "space_group": "I-4", "property": "electronic permittivity and Born charges", "method": {"name": "HSE06 perturbation theory, with the ions held, on the structure from r²SCAN", "program": "dft", "known_error": "In our tests of HSE06 on 19 crystals without moments, the electronic permittivity was typically 2% from the measured one, and at worst 35% too low."}, "notes": ["Those differ slightly, which adds to the error of any difference between the runs, and can by itself fail a check.", "The structure's stability wasn't tested in HSE06."], "caution": "Some of these results are doubtful; see the notes after them.", "structure": {"cell": {"a": 5.367, "c": 10.745}, "sites": [["Be", "2a", 0, 0, 0], ["Be", "2c", 0, 0.5, 0.25], ["Ge", "2b", 0, 0, 0.5], ["Si", "2d", 0, 0.5, 0.75], ["As", "8g", 0.2274, 0.2441, 0.1273]], "relaxed_in": "r²SCAN", "starting_structure": "a calculated one from the Open Quantum Materials Database"}, "values": {"electronic_permittivity": null, "refractive_index": null, "principal_refractive_indices": null, "birefringence": null, "reflectance_below_the_gap": null, "electronic_polarisability_Å3_per_formula_unit": null, "electronic_permittivity_tensor": null, "born_charges_e": null}, "ground_state": {"method": "r²SCAN", "program": "dft", "energy_above_hull_meV_per_atom": 0, "magnetic_order": "none"}, "notes_on_the_results": {"notes": ["The numbers that follow are only as calculated, and are too unsure to count as results. The response to a field didn't converge with the k-points of our usual mesh, nor with those of a finer one.", "Electronic permittivity ε∞, with the ions held: 9.89 in the plane of a and b and 9.88 along c, with a mean of 9.89. Well below the gap and above the vibrations, the mean gives a refractive index of 3.144, and the birefringence is 0.001, with the lower index for a field along c.", "Born charges in e, as means over directions: Be1 +0.99, Be2 +1.02, Ge +1.74, Si +1.64, As −1.35 (principal values −1.74, −1.30 and −1.00).", "Where the gap without exact exchange is narrow or closed, as it is here, HSE06's electronic permittivity can be far off.", "The remaining notes are on the crystal's structure and ground state.", "At its size, the gap in r²SCAN is typically 20 to 40% too narrow, by our tests, and can be under half the real one."]}, "run_times": {"this_property": ["HSE06 single point (8 atoms, 4×4×4 k-mesh): 16 s on 16 vCPUs (AMD EPYC).", "HSE06 DFPT permittivity and Born charges with their ground state (8 atoms, 4×4×4 k-mesh): 4.7 min on 16 vCPUs (AMD EPYC).", "HSE06 DFPT permittivity and Born charges with their ground state (8 atoms, 245 k-points): 54 min on 32 vCPUs (AMD EPYC).", "r²SCAN DFPT permittivity and Born charges with their ground state (8 atoms, 4×4×4 k-mesh): 66 s on 4 vCPUs (AMD EPYC).", "r²SCAN DFPT permittivity and Born charges with their ground state, 2 runs (8 atoms): 13 s (245 k-points) and 68 s (128 k-points, 432-point k-mesh for the density and further k-points of its own for the field's response) on 16 vCPUs (AMD EPYC).", "Together these used 31 vCPU-hours."]}}